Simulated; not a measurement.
{"formula": "ZrCoGa", "space_group": "P-62m", "property": "plasma frequency and Fermi velocity", "method": {"name": "r²SCAN", "program": "The DFT code and BoltzTraP2 26.3.1", "known_error": "In our tests on 28 metals, its plasma frequencies missed the measured ones by 13% in the median and were mostly too high, most of all in the magnets Fe and FeSn, at 1.7 and 2.6 times the measured."}, "notes": ["BoltzTraP2 interpolated the bands from 198 irreducible k-points. The sums over the Fermi surface are at 300 K, without spin–orbit coupling. The plasma frequency is Drude's, unscreened. All electrons are taken to have one mean free path λ, which isn't calculated. Correlations that make electrons heavier are left out.", "These are the figures of the magnetic order that is given, and can change much with that order.", "The remaining notes are on the crystal's structure and ground state.", "r²SCAN puts the magnetic metals Cr, Fe and Co too low in energy beside many of their compounds, so one that has been made can seem unstable, most of all where that element is among its competing phases.", "r²SCAN can give a metal moments that are too large, or that the real one lacks, and can choose the wrong order."], "caution": "The crystal's structure or ground state is in some doubt; see the notes after the results.", "structure": {"cell": {"a": 7.005, "c": 3.278}, "sites": [["Zr", "3f", 0.4, 0, 0], ["Co", "1a", 0, 0, 0], ["Co", "2d", "1/3", "2/3", 0.5], ["Ga", "3g", 0.735, 0, 0.5]], "relaxed_in": "r²SCAN", "starting_structure": "a calculated one from the Materials Project"}, "values": {"plasma_frequency_eV": 2.49, "rms_fermi_velocity_1e5_m_per_s": 2.48, "resistivity_times_mean_free_path_1e-16_ohm_m2": 21.7, "lowest_plasma_frequency_eV": 2.08, "highest_plasma_frequency_eV": 3.16, "resistivity_times_mean_free_path_along_best_axis_1e-16_ohm_m2": 15.1, "resistivity_times_mean_free_path_along_worst_axis_1e-16_ohm_m2": 27.9, "spin_polarisation_of_current_percent": 9}, "ground_state": {"method": "r²SCAN", "program": "dft", "energy_above_hull_meV_per_atom": 5, "magnetic_order": "ferrimagnetic", "kind_of_order_is_decided_in_this_method": false}, "notes_on_the_results": {"notes": ["The plasma frequency is 2.08 eV in the ab plane and 3.16 along c, with a root mean square of 2.49.", "The resistivity times λ is 27.9 × 10⁻¹⁶ Ω m² in the ab plane and 15.1 along c, with a harmonic mean of 21.7.", "The mean plasma frequency is 1.84 eV for the majority spin and 1.68 eV for the minority spin, which add in squares. In these sums the two spins have 0.32 and 0.27 states per eV and atom, with root-mean-square velocities of 2.49 and 2.47 × 10⁵ m/s. With one relaxation time, the current's spin polarisation is 9%, in favour of the majority spin.", "The remaining notes are on the crystal's structure and ground state.", "The magnetic order is undecided, since most of the net moment is that of Co spins, alone or in chains or layers, on which the other spins' couplings largely cancel, and no order was obtained that differs only in that these alternate."]}, "run_times": {"this_property": ["r²SCAN single point with band energies, 3 runs (9 atoms, 720 k-points, spin-polarised): from 32 s (bands at 72 k-points) to 82 s (bands at 320 k-points) on 16 vCPUs, summing to 2.5 min.", "BoltzTraP2, band interpolation and Boltzmann transport, 2 runs (9 atoms, 10 bands): 4 s (72 irreducible k-points) and 4 s (198 irreducible k-points) on 4 vCPUs (Intel Xeon).", "Together these used 41 vCPU-minutes."]}}